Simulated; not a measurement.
{"formula": "Cr2O3", "space_group": "R-3c", "property": "lattice thermal conductivity", "of": {"temperature_K": 300}, "method": {"name": "the phonons' Boltzmann equation with three-phonon, four-phonon and isotope scattering but none by spins, and wave-like tunnelling between branches, on forces from r²SCAN+U", "program": "The DFT code, phono3py 4.13 and FourPhonon 1.3, with our own scripts for the force constants", "known_error": "In our test of r²SCAN near 300 K on 44 crystals that are bonded in three dimensions, it lay typically 13% above single crystals' measured values and 50% above polycrystals', and one in ten was off by a factor of 2. None of those was a metal or a magnet, or held hydrogen."}, "notes": ["The conductivity is a mean over directions, for the perfect lattice as it is at 0 K, whether or not that survives to this temperature.", "The force constants were fitted to the forces in 96 randomly displaced supercells, with Born charges found by perturbation theory with PBEsol+U, on the crystal as relaxed in that, with a U of 2.8 eV on Cr.", "The forces are those of the antiferromagnetic state that was calculated, at 0 K. Heat that the spins carry is left out, and so is their scattering of phonons. That scattering would lower the lattice's part, above all where the spins are disordered. In our test at 300 K, MnF₂, MnO and MnTe, and NiO and Fe₂O₃ with a U, came out at 0.7 to 1.4 times their measured conductivities, but Cr₂O₃ at 3.4 times.", "The strongest bonds set the cubic forces' share, which says little of a loosely held atom.", "The carriers' medians are weighted by the heat that each mode carries, and that of the free path needn't be the product of the other two. These medians follow whichever modes still carry the heat, so more scattering can raise them.", "Branches are counted from the lowest at each wavevector.", "The phonons' mesh has 1,089 wavevectors, and a listed mode's share of the heat is that of all its equivalent wavevectors together. The modes nearest Γ also stand for the longer waves that the mesh misses, so their shares, and those of the lowest frequencies, depend on the mesh.", "The grains' walls are taken to scatter every phonon. The values by axis within one grain have the bulk crystal's tunnelling.", "The heat capacity and the diffusivity too are the vibrations' alone.", "Wavevectors q are in the reciprocal axes of the conventional cell.", "The remaining notes are on the crystal's structure and ground state.", "In our tests on oxides, the gap in r²SCAN with a U missed measured ones by 0.5 eV on average, and was about as often too wide as too narrow.", "r²SCAN+U can choose the wrong magnetic order, or give one to a crystal that really has none."], "structure": {"cell": {"a": 4.967, "c": 13.635}, "sites": [["Cr", "12c", 0, 0, 0.1525], ["O", "18e", 0.3057, 0, 0.25]], "relaxed_in": "r²SCAN+U (U = 1 eV on Cr)", "starting_structure": "a measured one from the Crystallography Open Database"}, "values": {"conductivity_W_per_m_K": 56, "conductivity_by_axis_W_per_m_K": {"a": 52, "b": 52, "c": 64}, "isotopically_pure_conductivity_W_per_m_K": 57, "conductivity_in_100_nm_grains_W_per_m_K": 25, "conductivity_by_axis_within_one_100_nm_grain_W_per_m_K": {"a": 24, "b": 24, "c": 28}, "frequency_below_which_heat_is_carried_in_100_nm_grains_cm-1": {"50%": 172, "90%": 325}, "percent_of_heat_by_the_lowest_three_branches_in_100_nm_grains": 66, "lattice_thermal_diffusivity_mm2_per_s": 19, "isochoric_heat_capacity_MJ_per_m3_K": 3.01, "heat_carriers": {"median_free_path_nm": 120, "median_speed_km_per_s": 4.4, "median_lifetime_ps": 25, "percent_of_heat_capacity_that_carries_half_the_heat": 1.3}, "frequency_below_which_heat_is_carried_cm-1": {"50%": 112, "90%": 270}, "percent_of_heat_by_frequency_cm-1": {"0 to 50": 16, "50 to 100": 29, "100 to 150": 20, "150 to 200": 15, "200 to 250": 9, "250 to 300": 5, "300 to 350": 4, "over 350": 3}, "percent_of_heat_by_branch": {"1": 41, "2": 17, "3": 25, "4": 3, "5": 2, "6": 1, "7 to 30": 11}, "modes_that_carry_the_most_heat": [{"branch": 3, "at": "q = (1/11, 0, 0)", "equivalent_wavevectors": 6, "frequency_cm-1": 60, "speed_km_per_s": 8.5, "lifetime_ps": 110, "percent_of_heat": 5.4}, {"branch": 1, "at": "q = (1/11, 0, 1/3)", "equivalent_wavevectors": 6, "frequency_cm-1": 46, "speed_km_per_s": 4.2, "lifetime_ps": 390, "percent_of_heat": 4.8}, {"branch": 1, "at": "q = (1/11, 0, 0)", "equivalent_wavevectors": 6, "frequency_cm-1": 33, "speed_km_per_s": 4.7, "lifetime_ps": 260, "percent_of_heat": 4.0}, {"branch": 1, "at": "q = (0, 1/11, 1/3)", "equivalent_wavevectors": 6, "frequency_cm-1": 47, "speed_km_per_s": 4.5, "lifetime_ps": 260, "percent_of_heat": 3.6}, {"branch": 3, "at": "q = (0, 0, 1/3)", "equivalent_wavevectors": 2, "frequency_cm-1": 67, "speed_km_per_s": 8.1, "lifetime_ps": 170, "percent_of_heat": 3.4}, {"branch": 2, "at": "q = (1/11, 0, 0)", "equivalent_wavevectors": 6, "frequency_cm-1": 38, "speed_km_per_s": 5.5, "lifetime_ps": 110, "percent_of_heat": 2.2}, {"branch": 1, "at": "q = (1/11, 1/11, 1/3)", "equivalent_wavevectors": 12, "frequency_cm-1": 65, "speed_km_per_s": 4.6, "lifetime_ps": 81, "percent_of_heat": 1.9}, {"branch": 1, "at": "q = (1/11, 1/11, 0)", "equivalent_wavevectors": 6, "frequency_cm-1": 54, "speed_km_per_s": 4.3, "lifetime_ps": 170, "percent_of_heat": 1.8}], "heat_capacity_weighted_anharmonic_linewidth_percent_of_frequency": 0.46, "cubic_forces_at_classical_thermal_displacements_percent_of_harmonic": 13, "four_phonon_percent_of_heat_carrying_phonons_scattering": 2, "tunnelling_percent_of_conductivity": 0}, "measured": ["The measured thermal conductivity of the lattice is 16 W/(m K), at 300 K (quoted by Toher et al., arXiv:1407.7789, 2014).", "Defects scatter too, so a real sample's value tends to lie below a perfect crystal's.", "Measured: thermal conductivity 7.5 W/(m K) (ceramic).", "Measured: thermal conductivity 4 W/(m K) (solid near its melting point).", "Measured: thermal conductivity 16 W/(m K) (300 K).", "Measured: thermal conductivity 33 W/(m K) (296 K, bulk)."], "ground_state": {"method": "r²SCAN+U", "program": "dft", "energy_above_hull_meV_per_atom": 0, "magnetic_order": "antiferromagnetic"}, "notes_on_the_results": {"notes": ["The conductivity would be 2% higher without four-phonon scattering, and unchanged in the relaxation-time approximation.", "Our own correction for the longest sound waves, which phono3py's mesh samples poorly, gives 12% of the conductivity.", "By the fitted force constants, the lowest optical mode at Γ is 258 cm⁻¹, moving the atoms mostly along c, with 96% of its kinetic energy on Cr; and the lowest mode of the waves that double the cell, at q = (0, 1/2, 1), is 155 cm⁻¹, with 72% of its kinetic energy on Cr and 28% on O.", "A separate calculation of its harmonic spectrum, by frozen waves, found no imaginary mode at its own wavevectors."]}, "run_times": {"this_property": ["Drawing of randomly displaced supercells: 2 s on 4 vCPUs (AMD EPYC).", "r²SCAN+U single point, 84 runs (spin-polarised): from 10 s (50 atoms, 6 k-points) to 41 s (40 atoms, 12 k-points) on 16 vCPUs, summing to 23 min.", "r²SCAN+U single point, 16 runs (spin-polarised): from 17 s (30 atoms, 9 k-points) to 36 s (40 atoms, 2×2×2 k-mesh) on 4 vCPUs (AMD EPYC), summing to 6.7 min.", "PBEsol+U single point, 2 runs (10 atoms, spin-polarised): 8 s (98 k-points) and 15 s (432 k-points) on 4 vCPUs (AMD EPYC).", "PBEsol+U relaxation (10 atoms, 98 k-points, spin-polarised, 5 steps): 10 s on 4 vCPUs (AMD EPYC).", "PBEsol+U single point with band energies, 3 runs (10 atoms, 432 k-points, spin-polarised): from 17 s (bands at 31 k-points) to 26 s (bands at 92 k-points) on 4 vCPUs (AMD EPYC), summing to 63 s.", "PBEsol+U DFPT permittivity and Born charges with their ground state (10 atoms, 196 k-points, spin-polarised): 66 s on 16 vCPUs (AMD EPYC).", "phono3py and FourPhonon, phonon Boltzmann transport with three-phonon scattering and randomly sampled four-phonon processes, after a fit of force constants to given forces (10 atoms, 1,089 three-phonon q-points): 5.8 min on 16 vCPUs (AMD EPYC).", "Together these used 8.5 vCPU-hours."]}}